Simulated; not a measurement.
{"formula": "MnPd6Cu", "space_group": "P4/mmm", "property": "magnetic ground state among collinear orders", "method": {"name": "r²SCAN", "program": "dft", "known_error": "On metals of V to Ni other than oxides and halides in our tests, it told rightly whether a magnet has a net moment or is an antiferromagnet in 82 of 96, made strong magnets' net moments 14% too large on average, and gave moments to 13 of 22 that have no magnetic order. Its competing phases and elements may have used any of our builds. Put on one zero, their energies agreed within 0.13 meV per atom in nine of ten, but about one magnetic run in fifty ended in another state."}, "notes": ["The moments are spins alone, and a site's is that within a sphere whose radius is about 0.4 of its atom's shortest bond.", "A label such as Pd1 counts that element's sites, in the structure's order.", "Plain r²SCAN's moments in the antiferromagnetic metals that we tested were about right where the measured ones are large, but 1 to 2 μB too high where those are about 2 μB or less. Plain r²SCAN also gives moments, small or large, to many metals that have no magnetic order."], "caution": "Some of these results are doubtful; see the notes after them.", "structure": {"cell": {"a": 3.871, "c": 7.746}, "sites": [["Mn", "1a", 0, 0, 0], ["Pd", "1c", 0.5, 0.5, 0], ["Pd", "1d", 0.5, 0.5, 0.5], ["Pd", "4i", 0, 0.5, 0.2534], ["Cu", "1b", 0, 0, 0.5]], "relaxed_in": "r²SCAN", "starting_structure": "a calculated one from the Alexandria database"}, "values": {"magnetic_order": "antiferromagnetic", "kind_of_order_is_decided_in_this_method": true, "net_moment_μB_per_formula_unit": 0.0, "site_moments_μB": {"Mn": [4.17, -4.17], "Pd1": [0.24, -0.24], "Pd3": [0.15, -0.15]}, "list_of_orders": [{"order": "the ground state's order (spins opposed in none of the Mn–Mn pairs at 3.87 Å and all at 7.75 Å)", "energy_meV_per_magnetic_atom": -19.9}, {"order": "parallel spins", "energy_meV_per_magnetic_atom": 0}, {"order": "spins opposed in half of the Mn–Mn pairs at 3.87 Å and all at 7.75 Å", "energy_meV_per_magnetic_atom": 35}, {"order": "spins opposed in all of the Mn–Mn pairs at 3.87 Å and all at 7.75 Å", "energy_meV_per_magnetic_atom": 37}]}, "ground_state": {"method": "r²SCAN", "program": "dft", "energy_above_hull_meV_per_atom": 15}, "notes_on_the_results": {"notes": ["By their coarse meshes of k-points, the list's energies can be several meV off.", "Spins are parallel out to 5.47 Å, and opposed in 1/3 of the Mn–Mn pairs at 7.74 Å and in half at 8.66 Å. The spins form alternating (001) layers, 7.7 Å apart.", "This is the lowest state found from six collinear starts. The list's distances and energies, per Mn, are from rougher runs with fewer k-points, on the structure relaxed from parallel spins. With the full k-points, and relaxed only where that promised a gain, this state lies 12.2 meV per Mn below parallel spins. Relaxing this order promised next to no gain, so its structure is the one to which the parallel start relaxed. The list leaves out further states, from +43 up."]}}